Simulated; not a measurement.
{"formula": "Lu2CoGa3", "space_group": "P-3m1", "property": "relaxed structure and formation energy", "method": {"name": "r²SCAN", "program": "dft", "known_error": "On magnetic metals in our tests, it missed measured formation enthalpies by 0.08 eV per atom and volumes by 2% on average. Its competing phases and elements may have used any of our builds. Put on one zero, their energies agreed within 0.13 meV per atom in nine of ten, but about one magnetic run in fifty ended in another state."}, "notes": ["DFT took every step of the relaxation. No distortion of lower symmetry was looked for, except any that an order of spins or orbitals brings, so the crystal may be unstable against one.", "The hull is built from a list of measured and predicted phases of these elements, in the same method. Most of those were relaxed by a learned potential and then loosely by DFT, which in a few left the potential's cell as it was.", "In our tests the cohesive energies of 22 transition metals missed by 0.4 eV per atom on average, and a compound carries its elements' errors in proportion.", "The states at the Fermi level are averaged over about 0.1 eV.", "A label such as Lu1 counts that element's sites, in the structure's order.", "The formation energy is relative to hcp Lu (ferromagnetic in r²SCAN, unlike the real metal; the moments lower that metal by about 25 meV per Lu atom), ferromagnetic fcc Co (lower in r²SCAN than its usual form) and α-Ga.", "A real form can lie above another if it is made at high pressure or temperature. DFT can also misrank two forms, as r²SCAN puts rutile above anatase, and hcp Co above bcc.", "r²SCAN puts the magnetic metals Cr, Fe and Co too low in energy beside many of their compounds, so one that has been made can seem unstable, most of all where that element is among its competing phases. In our tests, the formation energies of CoSb, Co₂P, Zr₂Co, HfCo₂, FeGe, FeSi and Cr₃Si lay about 0.1 to 0.2 eV per atom above measured ones, but those of Pt's alloys with Cr or Fe (CrPt₃, FePt, FePt₃ and Fe₃Pt) lay about as far below.", "r²SCAN can give a metal moments that are too large, or that the real one lacks, and can choose the wrong order."], "structure": {"cell": {"a": 8.627, "c": 6.695}, "sites": [["Lu", "2c", 0, 0, 0.248], ["Lu", "6i", 0.4715, 0.5285, 0.2483], ["Co", "2d", "1/3", "2/3", 0.6006], ["Co", "2d", "1/3", "2/3", 0.9591], ["Ga", "6i", 0.1703, 0.8297, 0.5464], ["Ga", "6i", 0.1719, 0.8281, 0.9505]], "relaxed_in": "r²SCAN", "before_relaxation": {"source": "a measured one from the Crystallography Open Database", "space_group": "P6_3/mmc", "cell": {"a": 8.659, "c": 6.823}, "sites": [["Lu", "2b", 0, 0, 0.25], ["Lu", "6h", 0.477, 0.954, 0.25], ["Co", "4f", "1/3", "2/3", 0.55], ["Ga", "12k", 0.1692, 0.3384, 0.5432]]}}, "values": {"formation_energy_eV_per_atom": -0.581, "energy_above_hull_meV_per_atom": 15, "cohesive_energy_eV_per_atom": 4.23, "band_gap_eV": 0.0, "states_at_fermi_level_per_eV_per_atom": 0.28, "unenhanced_sommerfeld_coefficient_mJ_per_K2_per_mol_of_atoms": 0.66, "density_g_per_cm3": 9.51, "volume_Å3_per_atom": 17.98, "magnetic_order": "antiferromagnetic", "kind_of_order_is_decided_in_this_method": true, "net_moment_μB_per_formula_unit": 0.0, "dimensions_of_bonding": 3, "is_polar": false, "nearest_neighbours_Å": {"Co–Co": 2.4, "Co–Ga": 2.41, "Lu–Co": 2.83, "Lu–Ga": 2.89}, "neighbours": {"Lu1": "12 Ga (6 at 2.89, 3 at 3.24 and 3 at 3.25 Å) and 2 Lu at 3.32 and 3.37 Å", "Lu2": "4 Co at 2.83 to 3.23 Å, 8 Ga (4 at 3.01, 2 at 3.03 and 2 at 3.04 Å) and 4 Lu (1 at 3.43, 1 at 3.48 and 2 at 3.58 Å)", "Co1": "1 Co at 2.40 Å, 3 Ga at 2.46 Å and 6 Lu (3 at 3.09 and 3 at 3.13 Å)", "Co2": "1 Co at 2.40 Å, 3 Ga at 2.41 Å and 6 Lu (3 at 2.83 and 3 at 3.23 Å)", "Ga1": "1 Co at 2.46 Å, 3 Ga (2 at 2.62 and 1 at 2.71 Å) and 6 Lu at 2.89 to 3.24 Å", "Ga2": "1 Co at 2.41 Å, 3 Ga (2 at 2.65 and 1 at 2.71 Å) and 6 Lu (1 at 2.89, 4 at 3.01 and 1 at 3.25 Å)"}, "lowest_mixture_of_other_formulas": [{"formula": "Lu3CoGa5", "space_group": "P-62m", "share_of_atoms": 0.837, "formation_energy_eV_per_atom": -0.638, "structure_is_from": "the Materials Project"}, {"formula": "Lu6Co23", "space_group": "Fm-3m", "share_of_atoms": 0.093, "formation_energy_eV_per_atom": -0.156, "structure_is_by_analogy": true}, {"formula": "LuGa", "space_group": "Cmcm", "share_of_atoms": 0.07, "formation_energy_eV_per_atom": -0.686, "structure_is_from": "the Materials Project"}], "energy_above_that_mixture_meV_per_atom": 15, "lower_form_from_a_second_start": {"space_group": "P6_3/mmc", "cell": {"a": 8.62, "c": 6.771}, "sites": [["Lu", "2b", 0, 0, 0.25], ["Lu", "6h", 0.4788, 0.9576, 0.25], ["Co", "4f", "1/3", "2/3", 0.5048], ["Ga", "12k", 0.1717, 0.3434, 0.5445]]}}, "measured": ["The calculation began from the structure of COD 1527419 (Gladyshevskii et al., Journal of Alloys and Compounds 189, 221, 1992).", "Measured on Lu2Ga3Co (P63/mmc): volume 18.46 Å³/atom (diffraction)."], "notes_on_the_results": {"notes": ["The crystal's relaxation began in space group P6_3/mmc with 24 atoms in the primitive cell, and didn't keep that symmetry.", "Started from a learned potential's guess instead, DFT relaxes the crystal into another form, with space group P6_3/mmc and 18.15 Å³ per atom, which is 15 meV per atom lower. That form is antiferromagnetic, with moments of up to 1.21 μB within atomic spheres.", "Neighbours in that form: Lu1 has 12 Ga (6 at 2.92 and 6 at 3.25 Å) and 2 Lu at 3.39 Å. Lu2 has 4 Co (2 at 2.77 and 2 at 3.26 Å), 8 Ga (4 at 2.98 and 4 at 3.05 Å) and 2 Lu at 3.44 Å. Co has 3 Ga at 2.43 Å and 6 Lu (3 at 2.77 and 3 at 3.26 Å). Ga has 1 Co at 2.43 Å, 3 Ga (2 at 2.63 and 1 at 2.78 Å) and 6 Lu at 2.92 to 3.25 Å. The shortest Co–Co distance is 3.32 Å.", "The other values and the later notes are of the crystal, and not of that form.", "Another structure of this formula, a measured one (COD 1527419) in space group P6_3/mmc, lies 15 meV per atom below the crystal. That structure has a formation energy of −0.596 eV per atom and 18.2 Å³ per atom, and is listed with 24 atoms in its primitive cell. On its own mesh of k-points, that structure's gap is zero in r²SCAN."]}, "run_times": {"relaxation_and_ground_state": ["The learned potential PET-OMat, first guess at the structure, which DFT may not use (24 atoms): 12 s on 4 vCPUs (AMD EPYC).", "r²SCAN single point, 6 runs (24 atoms): from 29 s (36 k-points, spin-polarised) to 2.7 min (288 k-points, spin-polarised) on 4 vCPUs, summing to 7.8 min.", "r²SCAN single point, 29 runs (spin-polarised): from 18 s (24 atoms, 150 k-points, light settings) to 5.4 min (48 atoms, 144 k-points) on 16 vCPUs, summing to 47 min.", "r²SCAN relaxation, 2 runs (spin-polarised): 70 s (24 atoms, 150 k-points, 6 steps) and 13 min (48 atoms, 144 k-points, 7 steps) on 16 vCPUs (Intel Xeon).", "r²SCAN relaxation (24 atoms, 4×4×4 k-mesh, spin-polarised, 6 steps): 7 s on one H100 GPU.", "r²SCAN relaxation (24 atoms, 150 k-points, spin-polarised, 4 steps): 2.2 min on 4 vCPUs (Intel Xeon 6975P-C).", "r²SCAN single point with band energies (48 atoms, 144 k-points, bands at 105 k-points, spin-polarised): 10 min on 16 vCPUs (Intel Xeon).", "Together these used 20 vCPU-hours and 7 s of an H100."]}}